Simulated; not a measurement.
{"title": "A matched pair for the selective deposition of HfO₂: HfCpCl₃, with Hacac as the inhibitor, on W(110) and on SiO₂", "precursor": "HfCpCl₃ [trichloro(cyclopentadienyl)hafnium]", "inhibitor": "Hacac [acetylacetone (enol)]", "co-reactant": "H₂O [water]", "series": ["Selective deposition: each precursor, after Hacac [acetylacetone (enol)], on two surfaces. The first is bare W(110), and the second is amorphous SiO₂ with 4.1 OH per nm²", "Selective deposition: HfCpCl₃ [trichloro(cyclopentadienyl)hafnium], after each inhibitor, on two surfaces. The first is bare W(110), and the second is amorphous SiO₂ with 4.1 OH per nm²"], "method": "Plane-wave PAW DFT, on periodic slabs. Learned potentials quenched any glass and proposed the poses and paths, and r²SCAN+rVV10 refined the lowest, so it gives the structures, bond lengths and charges. The other functionals' energies are single points on those structures, with hybrids only where the slab has a gap. A lower pose or path may exist, and only a few sorts of first reaction were searched. On a layer those were up to three sorts at what is left of the surface, and one attack on the inhibitor.", "known_errors": "Such calculations failed our test of whether they predict a measured selectivity. A kinetic rule, which we fixed beforehand, turned their energies into a call of growth on one surface, on the other, or with no selectivity. It was right for 22 of 50 published cases (44%), where always saying “no selectivity” is right for 25. Of the 25 selective cases it got 6 and had 3 backwards, and it called 9 of the other 25 selective. Where all the functionals agreed it was right for 19 of 38. On 24 further cases it got 11, as does that same guess. This tests the slabs, the energies and that rule together, and says nothing of any one energy's accuracy. The simpler comparisons of rates that are given here weren't tested themselves, and neither they nor the methods' agreement should be read as a forecast of whether or where a film grows. Each surface is one small, ideal patch, which is taken to stay as it is. A rate is that of the most reactive site that was found, however scarce, so a face with few such sites can seem as reactive as one with many. Steps, grain boundaries, dirt, later reactions, the precursor's decomposition in the gas and the growth of nuclei are left out, so a ratio of first steps' rates isn't a film's selectivity. This method's transition states missed our check against measurements: r²SCAN+rVV10 put 18 of 19, mostly of small molecules on silicon and metals, lower against the gas than experiments do, and was off by 0.38 eV on average (76% of their mean size, or 3.7 decades in a rate at 250 °C), and rev-vdW-DF2 by 0.30 eV (59%). A second check judged r²SCAN+rVV10's mean errors by pass marks that we fixed beforehand. Its measurements are mostly of small molecules, and its desorptions mostly of weakly bound ones, near 200 K. The 55 free-energy barriers to desorption from metals were 22% off, mostly too high, which passes, but is no better than guessing one value for all (rev-vdW-DF2 was 30% off, mostly too low, and misses). Without Au and Ag r²SCAN+rVV10's error is 32%, which would miss. The 31 on bare oxides and graphite were 18% off, which passes (rev-vdW-DF2 was 29% off, and misses). The 20 prefactors of desorption were 1.5 decades off, mostly too high, which only just passes, but is no better than guessing one value for all. The 16 free-energy barriers to a first reaction on metals were 26% off, mostly too low, which misses (rev-vdW-DF2 was 26% off, mostly too low, and misses). The 14 free-energy barriers to a layer's decomposition on metals were 51% off, mostly too high, which misses, and is no better than guessing one value for all (rev-vdW-DF2 was 50% off, and misses). The worst was four times too high, in a perfect layer that left its fragments no free site, and 3 more layers gave no value. The 10 chances that a precursor reacts at a collision were 4.2 decades off, too high in 8, which misses, and is no better than guessing one value for all (rev-vdW-DF2 was 4.0 decades off, too high in 8, and misses). About half of those references are our estimates from the dose that saturates a face, whereas the calculation is for its best site. The 12 chances that H₂ or CH₄ reacts at a collision with a metal were 1.6 decades off, too high in 12, which passes (rev-vdW-DF2 was 1.0 decades off, too high in 10, and passes). The 43 full layers' densities were 27% off, which misses. On metals the outcome was right for 42 of 43 molecules that react on heating, and 18 of 27 that leave whole, which misses. Another 5 of its slowest cases hadn't ended. No rate was checked for a precursor of Mo, Ru or Hf, on a native oxide, or for any precursor on a layer. The SiO₂ slab isn't in its lowest form. The values here count from the slab as it was prepared, unless they say otherwise.", "definitions": "Energies are electronic ones, in eV, with no zero-point term. A binding energy, a top and a reaction energy count from the surface and the molecule apart, and are negative where they lie lower. A reaction's top is its highest saddle, or what stands in for one, and its products may lie higher still. Its barrier is that top above the whole molecule's bound state, as it's given. No barrier was searched between that state and the gas or a path's start, so the desorption barrier is taken as the binding's size. A reaction's values are those of the site where its path was followed, and its product may lie lower at another. A table of the fastest reaction's rates takes each method's own fastest at each temperature. But on a layer each reaction's way in from the gas was followed too, and gives the top where it's the harder step. A layer's loss counts from the intact layer, with any co-reactant apart. It's that of one of the better-held molecules, so a weaker one may go sooner, and the last ones later. A method that has no value for it is given r²SCAN+rVV10's in the fates. Those and the uptakes are a freshly dosed layer's, before any co-reactant. A star marks what is bound to the surface, and ·H a molecule or ligand that has taken up a hydrogen.", "rates": {"about": "Rates are by transition-state theory, from each named method's energies on r²SCAN+rVV10's structures, with a value for each temperature. The spread is the range of the methods' logarithms. rev-vdW-DF2 and optB88-vdW are close kin, so their agreement shows little. Gases are ideal, with their translation, rigid rotation, symmetry number and spin. Calculated vibrations are r²SCAN+rVV10's harmonic ones, of the whole molecule and of the surface's light atoms that it engages. A small imaginary one counts as real, and any under 50 cm⁻¹ is raised to that. Estimated vibrations come from a rule of ours, which turns a gas's rigid motions into soft vibrations and is fitted to calculated ones, so their prefactors are only typical ones. On 919 calculated states, most of them outside that fit, it misses the free energy's thermal part by 12% on average (about 13-fold in a rate at 280 °C), and by far more with bulky ligands, so it's shifted to match a like calculated state where there is one. For a bulky precursor that is bonded or reacting on an insulator's layer, that shift instead comes from fits of ours to how tightly its structure is held, made on about 4,000 calculated states. With each face left out in turn, they miss those states' thermal part by 5% on average (about threefold in a rate at 250 °C). They're less sure in the most crowded states, and at a top that is no saddle. On a conductor's layer the same fits are used, and are less sure, since they were made on insulators. They're corrected there by half of their mean miss on the clean face, for that precursor or else for others. Every site is taken to cover 0.2 nm², to match the calculated one, to ignore its neighbours and to trap each molecule that strikes it while it's empty. Desorption follows from that by detailed balance. “At once” marks a constant over kT/h, about 10¹³ s⁻¹, where this theory fails and no spread is given. A reaction's rate is how fast an unreacted site is converted for good, if that were its only reaction. A product can fall back until its by-product leaves, or until a further step uses it up, which is assumed to take a second. Only the time that a site spends unreacted is counted, so a rate can exceed that step's. A reaction with no barrier, whose product lies below the bound molecule, is taken straight from the gas, with no wait as that molecule, so its rate is an upper limit. A layer's group that leaves as a molecule counts as lost only once it's in the gas. An H atom that splits off an arriving molecule on a metal is assumed not to return. The rate includes the wait for a molecule, so it can't exceed the collisions, and methods that all reach that limit may still differ on the barrier. Tunnelling, other conformers and a weakly bound molecule's free gliding are left out, so the spread isn't the whole error. These are single steps on an ideal face, and not rates of growth.", "celsius": [150, 250, 350], "pressures_Pa": {"precursor": 10, "inhibitor": 100, "co-reactant": 100}}, "surfaces": {"W(110)": {"is": "bare W(110)", "work_function_eV": {"r²SCAN+rVV10": 4.99}}, "SiO₂": {"is": "amorphous SiO₂ with 4.1 OH per nm²", "note": "This is one patch of 1.5 nm² of one glass, whose sites differ from each other and from other patches'. It has strained small rings, and hollows about 5 Å deep.", "slab's_band_edges_from_the_vacuum_eV": {"r²SCAN+rVV10": {"highest_filled": -8.15, "lowest_empty": -1.93}, "HSE06-D3(BJ)": {"highest_filled": -9.09, "lowest_empty": -1.75}}}}, "precursor_on_the_clean_surfaces": {"W(110)": {"cell": "1.13 nm², 64 atoms before the gas, 3×3 k-points and 510 eV", "doubts": ["Some of these results are doubtful; see the notes after them."], "whole_molecule": {"held_by": "4 bonds between its Hf and the face's W and 5 bonds between its Cl and the face's W", "shortest_distances_Å": {"its Hf to the face's W": 2.88, "its Cl to the face's W": 2.55}, "its_most_stretched_bond": "Hf–Cl, by 20%", "bader_charge_of_the_bound_molecule_e": -0.69, "binding_energy_eV": {"r²SCAN+rVV10": -3.29, "rev-vdW-DF2": -2.86, "optB88-vdW": -2.74, "spread": "0.55 eV (17%)"}, "vibrations": "calculated", "desorption": {"log10_prefactor_per_second_at_250_C": 18.3, "log10_rate_constant_per_second": {"r²SCAN+rVV10": [-19.9, -12.6, -7.7], "rev-vdW-DF2": [-14.8, -8.5, -4.2], "optB88-vdW": [-13.3, -7.2, -3.1], "spread": [6.6, 5.4, 4.6]}}}, "fastest_reaction_by_r²SCAN+rVV10_at_250_C": {"equation": "HfCpCl₃ → Hf(C₅H₅)Cl₂* + Cl*", "doubts": ["Some of these results are doubtful; see the notes after them."], "sort": "scission of its Hf–Cl bond", "bader_charge_of_the_gas's_atoms_at_its_end_e": -0.71, "reaction_energy_eV": {"r²SCAN+rVV10": -3.4, "rev-vdW-DF2": -2.95, "optB88-vdW": -2.82, "spread": "0.58 eV (17%)"}, "vibrations": "calculated", "notes_on_the_results": {"doubts": ["No barrier was found on the path to its product, so its rate is an upper limit."]}}, "other_reactions": [{"equation": "HfCpCl₃ → C₅H₄Cl₃Hf* + H*, by C–H scission", "doubts": ["Some of these results are doubtful; see the notes after them."], "r²SCAN+rVV10": {"reaction_energy_eV": -4.07}, "notes_on_the_results": {"doubts": ["Another proposed path, which might be lower, came to nothing in DFT."]}}], "notes_on_the_results": {"doubts": ["The bound molecule has a bond far longer than in the gas (Hf–Cl, by 20%), so it's only loosely called whole."]}}, "SiO₂": {"whole_molecule": {"held_by": "2 bonds between its Hf and the face's O and 3 hydrogen bonds between its Cl and the face's H", "shortest_distances_Å": {"its Hf to the face's O": 2.35, "its Cl to the face's H": 2.23}, "its_most_stretched_bond": "Hf–Cl, by 6%", "bader_charge_of_the_bound_molecule_e": -0.01, "binding_energy_eV": {"r²SCAN+rVV10": -1.14, "rev-vdW-DF2": -0.85, "optB88-vdW": -1.12, "HSE06-D3(BJ)": -1.18, "ωB97M-V": -1.29, "spread": "0.44 eV (39%)"}, "vibrations": "calculated", "desorption": {"log10_prefactor_per_second_at_250_C": 19.0, "log10_rate_constant_per_second": {"r²SCAN+rVV10": [6.9, 9.2, 10.8], "rev-vdW-DF2": [10.3, 12.0, "at once"], "optB88-vdW": [7.1, 9.4, 10.9], "HSE06-D3(BJ)": [6.4, 8.8, 10.5], "ωB97M-V": [5.1, 7.8, 9.6], "spread": [5.2, 4.2, null]}}}, "fastest_reaction_by_r²SCAN+rVV10_at_250_C": {"equation": "O–H* + HfCpCl₃ → O–Hf(C₅H₅)Cl₂* + HCl", "doubts": ["Some of these results are doubtful; see the notes after them."], "sort": "exchange of its Cl with the face's O–H", "lengths_at_its_top_Å": {"O–H, parting": 1.41, "H–Cl, forming": 1.41, "Hf–O, forming": 2.04}, "reaction_energy_with_the_by_product_in_the_gas_eV": {"r²SCAN+rVV10": -0.43, "rev-vdW-DF2": -0.41, "optB88-vdW": -0.58, "HSE06-D3(BJ)": -0.58, "ωB97M-V": -0.48, "spread": "0.17 eV (40%)"}, "desorption_barrier_of_the_by_product_eV": {"r²SCAN+rVV10": 0.35, "rev-vdW-DF2": 0.31, "optB88-vdW": 0.39, "HSE06-D3(BJ)": 0.37, "ωB97M-V": 0.34, "spread": "0.08 eV (23%)"}, "vibrations": "calculated", "log10_prefactor_per_second_at_250_C": 12.6, "notes_on_the_results": {"doubts": ["Another proposed path, which might be lower, came to nothing in DFT.", "A path with a saddle 0.38 eV lower was passed over, for its poorer product or its other stages."]}}, "other_reactions": [{"equation": "O–H* + HfCpCl₃ → O–HfCl₃* + CpH", "r²SCAN+rVV10": {"reaction_energy_with_the_by_product_in_the_gas_eV": -0.46}, "notes_on_the_results": {"doubts": ["A neighbouring proton served, and at the path's end its group hasn't got the reacting group's own in return."]}}]}}, "inhibitor_on_the_clean_surfaces": {"W(110)": {"cell": "1.13 nm², 64 atoms before the gas, 3×3 k-points and 540 eV", "whole_molecule": {"held_by": "2 bonds between its O and the face's W and 6 bonds between its C and the face's W", "shortest_distances_Å": {"its O to the face's W": 2.01, "its C to the face's W": 2.2}, "its_most_stretched_bond": "C–O, by 11%", "bader_charge_of_the_bound_molecule_e": -1.36, "binding_energy_eV": {"r²SCAN+rVV10": -3.12, "rev-vdW-DF2": -2.61, "optB88-vdW": -2.42, "spread": "0.70 eV (22%)"}, "vibrations": "calculated", "desorption": {"log10_prefactor_per_second_at_250_C": 20.7, "log10_rate_constant_per_second": {"r²SCAN+rVV10": [-16.9, -9.7, -4.8], "rev-vdW-DF2": [-10.7, -4.7, -0.6], "optB88-vdW": [-8.5, -2.9, 0.9], "spread": [8.4, 6.8, 5.7]}}}, "fastest_reaction_by_r²SCAN+rVV10_at_250_C": {"equation": "Hacac → C₅H₇O₂* + H*, by C–H scission", "doubts": ["Some of these results are doubtful; see the notes after them."], "sort": "scission of one of its C–H bonds", "lengths_at_its_top_Å": {"C–H, parting": 1.46}, "bader_charge_of_the_gas's_atoms_at_its_end_e": -1.91, "vibrations": "calculated", "log10_prefactor_per_second_at_250_C": 13.2, "notes_on_the_results": {"doubts": ["Its reaction energy is that of a lower form of the product, to which no way was calculated."]}}, "other_reactions": [{"equation": "Hacac → acac* + H*, by O–H scission"}]}, "SiO₂": {"whole_molecule": {"held_by": "1 hydrogen bond between its O and the face's H", "shortest_distances_Å": {"its O to the face's H": 1.67}, "bader_charge_of_the_bound_molecule_e": 0.05, "binding_energy_eV": {"r²SCAN+rVV10": -1.15, "rev-vdW-DF2": -1.07, "optB88-vdW": -1.32, "HSE06-D3(BJ)": -1.18, "ωB97M-V": -1.15, "spread": "0.25 eV (22%)"}, "vibrations": "calculated", "desorption": {"log10_prefactor_per_second_at_250_C": 18.1, "log10_rate_constant_per_second": {"r²SCAN+rVV10": [5.5, 7.9, 9.5], "rev-vdW-DF2": [6.5, 8.7, 10.2], "optB88-vdW": [3.5, 6.3, 8.2], "HSE06-D3(BJ)": [5.1, 7.6, 9.3], "ωB97M-V": [5.5, 7.9, 9.6], "spread": [3.0, 2.4, 2.0]}}}, "fastest_reaction_by_r²SCAN+rVV10_at_250_C": {"equation": "OH* + Hacac → acac* + H₂O", "doubts": ["Some of these results are doubtful; see the notes after them."], "sort": "condensation of its O–H with the face's O–H group", "lengths_at_its_top_Å": {"O–H, parting": 1.37, "Si–O, parting": 1.82, "H–O, forming": 1.07, "Si–O, forming": 1.77}, "desorption_barrier_of_the_by_product_eV": {"r²SCAN+rVV10": 0.53, "rev-vdW-DF2": 0.36, "optB88-vdW": 0.45, "HSE06-D3(BJ)": 0.33, "ωB97M-V": 0.49, "spread": "0.20 eV (38%)"}, "vibrations": "calculated", "log10_prefactor_per_second_at_250_C": 11.8, "notes_on_the_results": {"doubts": ["A stretch of its way has no located saddle, and a higher one may lie there."]}}, "other_reactions": [{"equation": "Hacac → acac* + H*, by O–H scission, opening one of the face's Si–O bonds", "notes_on_the_results": {"doubts": ["At 250 °C its product mostly falls back."]}}]}}, "inhibitor_layers": {"W(110)": {"form": "a layer of C₅H₇O₂ from Hacac, held by C–W and O–W bonds (Hacac → C₅H₇O₂* + ½ H₂)", "molecules_in_the_cell": 4, "molecules_per_nm2": 2.7, "height_Å": 4.1, "bonds_to_the_face": {"C–W": {"for_each_molecule": 4.0, "mean_Å": 2.34}, "O–W": {"for_each_molecule": 4.5, "mean_Å": 2.16}}, "share_of_the_face_hidden_from_above": 0.91, "widest_opening_from_above_Å": 1.3, "widest_opening_with_one_missing_Å": 5.1, "energy_of_adding_the_first_eV": {"r²SCAN+rVV10": -3.42, "rev-vdW-DF2": -3.03, "optB88-vdW": -3.04, "spread": "0.39 eV (11%)"}, "loss_by_H₂O": {"equation": "C₅H₇O₂* + H₂O → Hacac + OH*", "doubts": ["Some of these results are doubtful; see the notes after them."], "note": "In r²SCAN+rVV10 its top is crossed far faster than this, and the rate is set by the escape of what leaves.", "reaction_energy_with_the_by_product_adsorbed_eV": {"r²SCAN+rVV10": 0.06, "rev-vdW-DF2": 0.15, "optB88-vdW": 0.13, "spread": "0.09 eV"}, "reaction_energy_with_the_by_product_in_the_gas_eV": {"r²SCAN+rVV10": 2.45, "rev-vdW-DF2": 2.14, "optB88-vdW": 2.11, "spread": "0.34 eV (14%)"}, "the_same_with_the_product_settled_to_a_lower_form_which_the_rates_do_not_use_eV": {"r²SCAN+rVV10": 1.88, "rev-vdW-DF2": 1.63, "optB88-vdW": 1.62, "spread": "0.26 eV (14%)"}, "vibrations": "calculated", "notes_on_the_results": {"doubts": ["The layer is crowded, in that its weakest molecule gains 0.5 eV less than a lone one in r²SCAN+rVV10. Any one molecule's loss can relieve that, so a fast loss may only thin the layer."]}}}, "SiO₂": {"doubts": ["Some of these results are doubtful; see the notes after them."], "molecules_in_the_cell": 1, "molecules_per_nm2": 0.7, "height_Å": 4.3, "bonds_to_the_face": {"O–Si": {"for_each_molecule": 2.0, "mean_Å": 1.82}}, "hydrogen_bonds": {"the face's O–H to its O": {"for_each_molecule": 1.0, "mean_Å": 1.97}}, "share_of_the_face_hidden_from_above": 0.24, "widest_opening_from_above_Å": 8.0, "face's_protons_left_in_the_cell": {"O–H": 7}, "energy_of_adding_the_first_eV": {"r²SCAN+rVV10": -1.19, "rev-vdW-DF2": -1.0, "optB88-vdW": -1.19, "HSE06-D3(BJ)": -1.16, "ωB97M-V": -1.25, "spread": "0.25 eV (21%)"}, "notes_on_the_results": {"doubts": ["By r²SCAN+rVV10 this form wouldn't be taken up in 100 s at 100 Pa and then stay for a second, between 100 and 300 °C, so the layer may not form.", "The layer that we call full hides 24% of the face, not counting the face's own groups, and has an opening 8.0 Å wide. One more molecule can be added, and only our criterion on its energy stops the layer there."]}}}, "precursor_on_a_full_layer": {"W(110)": {"cell": "1.48 nm², with 140 atoms in the slab and its layer, 2×2 k-points and a cutoff of 540 eV", "whole_molecule": {"held_by": "no bond or hydrogen bond, going by distances", "shortest_distances_Å": {"its Cl to an inhibitor's H": 2.83}, "height_of_its_Hf_above_the_undisturbed_layer's_highest_heavy_atom_Å": 3.5, "bader_charge_of_the_bound_molecule_e": 0.0, "binding_energy_eV": {"r²SCAN+rVV10": -0.57, "rev-vdW-DF2": -0.48, "optB88-vdW": -0.67, "spread": "0.19 eV (33%)"}, "vibrations": "estimated", "desorption": {"log10_rate_constant_per_second": {"r²SCAN+rVV10": [12.3, "at once", "at once"], "rev-vdW-DF2": ["at once", "at once", "at once"], "optB88-vdW": [11.2, 12.4, "at once"]}}}, "other_reactions": [{"equation": "HfCpCl₃ → C₅H₄Cl₃Hf* + H*, by C–H scission", "r²SCAN+rVV10": {"reaction_energy_eV": 1.57}}]}, "SiO₂": "It wasn't calculated, since this layer isn't shown to stay at any of these temperatures, by any of the methods."}, "precursor_on_a_layer_with_one_molecule_missing": {"W(110)": {"cell": "1.48 nm², with 126 atoms in the slab and its layer, 2×2 k-points and a cutoff of 540 eV", "not_searched": ["No further reaction was searched, since in the learned potential the precursor reacts freely with the face itself."], "whole_molecule": {"held_by": "bonding of its Hf to the face's W and bonding of its Cl to the face's W", "shortest_distances_Å": {"its Cl to the face's W": 2.5, "its Hf to the face's W": 2.9}, "height_of_its_Hf_above_the_undisturbed_layer's_highest_heavy_atom_Å": -0.9, "bader_charge_of_the_bound_molecule_e": -0.71, "binding_energy_eV": {"r²SCAN+rVV10": -2.55, "rev-vdW-DF2": -2.18, "optB88-vdW": -2.14, "spread": "0.41 eV (16%)"}, "vibrations": "estimated", "desorption": {"log10_prefactor_per_second_at_250_C": 19.2, "log10_rate_constant_per_second": {"r²SCAN+rVV10": [-10.0, -4.4, -0.6], "rev-vdW-DF2": [-5.6, -0.8, 2.4], "optB88-vdW": [-5.2, -0.5, 2.7], "spread": [4.8, 3.9, 3.3]}}}, "fastest_reaction_by_r²SCAN+rVV10_at_250_C": {"equation": "HfCpCl₃ → Hf(C₅H₅)Cl₂* + Cl*", "doubts": ["Some of these results are doubtful; see the notes after them."], "sort": "scission of its Hf–Cl bond", "lengths_at_its_top_Å": {"Hf–Cl, parting": 3.24}, "reaction_energy_eV": {"r²SCAN+rVV10": -2.38, "rev-vdW-DF2": -2.0, "optB88-vdW": -1.96, "spread": "0.42 eV (18%)"}, "vibrations": "estimated", "log10_prefactor_per_second_at_250_C": 12.9, "notes_on_the_results": {"doubts": ["By r²SCAN+rVV10 at 250 °C its product mostly falls back, so its rate rests on the assumed further step, and would be higher if that is quicker, as when its parts move apart on the metal or one of them desorbs."]}}, "other_reactions": [{"equation": "HfCpCl₃ → its products* (Hf–Cl parted)", "doubts": ["Some of these results are doubtful; see the notes after them."], "r²SCAN+rVV10": {"reaction_energy_eV": -2.28}, "notes_on_the_results": {"doubts": ["No barrier was found.", "At 250 °C its product mostly falls back.", "That nothing hinders its way from the gas is the learned potential's finding alone."]}}]}, "SiO₂": "It wasn't calculated, since this layer isn't shown to stay at any of these temperatures, by any of the methods."}, "comparison": {"about": "These are calculated steps on ideal slabs, and no forecast of whether or where a film grows, even where the methods agree. A rule that we built on such steps called 22 of 50 published cases of selective deposition rightly (44%), where always saying “no selectivity” gets 25. What follows comes from the same states as the rates above. The precursor's uptake is how often an empty site gains it for at least a second. Where the bound molecule stays that long, every collision is assumed to count, less any that a calculated saddle before that state turns back. Otherwise it's the collisions times the chance of its likeliest reaction that leaves its central atom there. It has a range where a product can fall back or carry that atom off, or where the whole molecule, if it ignored its neighbours, would fill most sites but leaves within a second, as the further step that uses that state up takes a second or no time. Where r²SCAN+rVV10 has a by-product leave within that second, its calculated exit is the further step, and gives no range. By our own criterion the inhibitor stays where a lone molecule takes the layer's form within 100 s at 100 Pa, and then can't return to the gas within a second. A form that loses an H to a metal, or an acidic one to a bare metallic nitride's N or a metal's adsorbed O (whose hop to the metal is assumed), stays instead unless it's over 0.2 eV uphill in free energy, with that H adsorbed or gone as H₂ at 0.1 Pa, and always where we lack the H's energy. The layer is then taken to be complete, unless heat removes one of its molecules, or takes one over the top of a scission on a metal (other than a β hydrogen's), within a second, which may only thin it, and the precursor then has no rate. Nor has it where a form that wouldn't last crosses such a top, or loses one of two fragments other than H, sooner than it returns to the gas. Otherwise, where no form stays the surface is taken to be clean, though a few molecules may still break there, and where only another form does, whose layer wasn't calculated, the precursor has no rate. A layer is full by our own cut-off on what a further molecule gains, and a missing molecule's site is as it was before the inhibitor came. Further bonds, cross-links and reactions of a molecule's leftover ligands are left out, and only a few sorts of loss were searched. A form that has given off a by-product is assumed not to return, though on a hydroxylated oxide it might, by taking a neighbouring OH's proton.", "the_inhibitor's_fate": {"W(110)": {"note": "These leave out its decomposition, which has no calculated rate.", "r²SCAN+rVV10": ["stays unless it decomposes", "stays unless it decomposes", "stays unless it decomposes"], "rev-vdW-DF2": ["stays unless it decomposes", "stays unless it decomposes", "stays unless it decomposes"], "optB88-vdW": ["stays unless it decomposes", "stays unless it decomposes", "stays unless it decomposes"]}, "SiO₂": {"r²SCAN+rVV10": ["reacts too slowly to stay", "doesn't stay", "doesn't stay"], "rev-vdW-DF2": ["reacts too slowly to stay", "doesn't stay", "doesn't stay"], "optB88-vdW": ["reacts too slowly to stay", "doesn't stay", "doesn't stay"], "HSE06-D3(BJ)": ["reacts too slowly to stay", "doesn't stay", "doesn't stay"], "ωB97M-V": ["reacts too slowly to stay", "reacts too slowly to stay", "doesn't stay"]}}, "log10_of_the_precursor's_uptake_on_W(110)_over_that_on_SiO₂": {"without the inhibitor": {"r²SCAN+rVV10": [1.2, 2.2, 2.8], "rev-vdW-DF2": [2.3, 3.1, 3.6], "optB88-vdW": [0.2, 1.0, 1.8], "spread": [2.1, 2.1, 1.8]}}, "at_250_C": {"the inhibitor": "By r²SCAN+rVV10, on W(110) the inhibitor stays unless it decomposes, and on SiO₂ it doesn't stay. On W(110) the layer's form comes from scission of its O–H bond, but a lone molecule mostly reacts by scission of one of its C–H bonds, from which no way to that form was calculated. On W(110) no rate is given for the layer's loss by heat. On SiO₂ the inhibitor would react in about 10^3.6 s, so a longer dose or a slightly lower barrier would leave some of it.", "without the inhibitor": "By r²SCAN+rVV10, on W(110) the precursor binds by 3.3 eV and stays, and is assumed to be taken up at every collision, which is an upper limit, as any barrier on its way in is left out. On W(110) its bound state already has a bond far longer than in the gas, and so is partly reacted. On SiO₂ the precursor is taken up by reacting (O–H* + HfCpCl₃ → O–Hf(C₅H₅)Cl₂* + HCl), at about 10^2 s⁻¹. On SiO₂ that reaction may have an easier way than the one that is given, so the rate may be too low. Its calculated uptake is at least tenfold faster on W(110) by all 3 methods. It's over 1 s⁻¹ on both by all 3 methods."}}, "run_times": {"about": "Measured hours of all the calculations that this pair draws on, most of which other records share. A card is a GPU.", "programs": ["dft", "dft", "PET-MAD-S 1.6.0", "simple-dftd3 1.7"], "r²SCAN+rVV10": {"core_hours": 1181.8, "card_hours": 0.05}, "rev-vdW-DF2": {"core_hours": 135.22}, "optB88-vdW": {"core_hours": 122.41}, "HSE06-D3(BJ)": {"core_hours": 12.62, "card_hours": 0.06}, "ωB97M-V": {"core_hours": 29.53, "card_hours": 0.13}, "searches, and other runs": {"core_hours": 498.59, "card_hours": 0.28}}}